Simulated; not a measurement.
{"formula": "CoNiRh4", "space_group": "C2/m", "property": "Bader charges", "method": {"name": "r²SCAN, with Bader's analysis of the density", "program": "our DFT code", "known_error": "In our tests on over 100 crystals, our DFT code's and VASP's mean charges of an element differed by 0.01 e in the median, and by about 0.3 e at most, in perchlorates, where our DFT code's match a calculation with all the electrons."}, "notes": ["A Bader charge is not an oxidation state: in a salt it's usually smaller, and in an alloy it also counts how the atoms share the space.", "Our own script averages the atoms' charges, and gives any maximum of the density on a bond between two like atoms of a non-metal or metalloid to those atoms.", "Electrons between the atoms, as in an electride, count as an atom's unless the density has a maximum there.", "The remaining notes are on the crystal's structure and ground state.", "r²SCAN puts the magnetic metals Cr, Fe and Co too low in energy beside many of their compounds, so one that has been made can seem unstable, most of all where that element is among its competing phases.", "r²SCAN can give a metal moments that are too large, or that the real one lacks, and can choose the wrong order."], "caution": "The crystal's structure or ground state is in some doubt; see the notes after the results.", "structure": {"cell": {"a": 8.382, "b": 3.66, "c": 5.343, "beta": 108.71}, "sites": [["Co", "2a", 0, 0, 0], ["Ni", "2c", 0, 0, 0.5], ["Rh", "4i", 0.337, 0, 0.169], ["Rh", "4i", 0.3377, 0, 0.669]], "relaxed_in": "r²SCAN", "starting_structure": "a calculated one from the Alexandria database"}, "values": {"mean_charges_e": {"Co": 0.43, "Ni": 0.16, "Rh": -0.15}, "mean_basin_volumes_Å3": {"Co": 10.2, "Ni": 10.6, "Rh": 14.2}}, "ground_state": {"method": "r²SCAN", "program": "our DFT code", "energy_above_hull_meV_per_atom": 58, "magnetic_order": "antiferromagnetic"}, "notes_on_the_results": {"notes": ["The remaining notes are on the crystal's structure and ground state.", "In its magnetic order, a distortion shifts atoms by up to 0.01 Å, which is averaged out in the structure that is given.", "The ground state leaves out spin–orbit coupling, which is strong on Rh, and can change or remove the moments, and with them the order and any gap."]}, "run_times": {"this_property": ["Our DFT code, r²SCAN single point with Bader charges (24 atoms, 360 k-points, spin-polarised): 5.6 min on 16 vCPUs (Intel Xeon)."]}}